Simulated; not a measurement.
{"formula": "La15Ni8O32", "space_group": "Cm", "property": "band gap", "method": {"name": "HSE06, without phonons or spin–orbit coupling", "program": "dft", "known_error": "In our tests HSE06 and r²SCAN disagreed on which magnets are half-metals, as on Co₂MnSi and Co₂FeSi, and we have no test of one spin's gap against measurement."}, "notes": ["HSE06 exaggerates a metal's splitting of the spins, and can make a half-metal of one that really has no such gap, or no moments.", "The calculation keeps the crystal's symmetry, so it could miss a gap that needs orbitals or charges to order, or atoms to pair.", "The remaining notes are on the crystal's structure and ground state.", "r²SCAN+U can choose the wrong magnetic order, or give one to a crystal that really has none."], "caution": "The crystal's structure or ground state is in some doubt; see the notes after the results.", "structure": {"cell": {"a": 20.626, "b": 10.826, "c": 6.897, "beta": 104.82}, "sites": [["La", "2a", 0, 0, 0], ["La", "2a", 0.0684, 0, 0.5785], ["La", "2a", 0.2479, 0, 0.4948], ["La", "2a", 0.3247, 0, 0.0874], ["La", "2a", 0.5636, 0, 0.5947], ["La", "2a", 0.7496, 0, 0.5021], ["La", "2a", 0.8202, 0, 0.0833], ["La", "4b", 0.121, 0.2608, 0.2401], ["La", "4b", 0.195, 0.248, 0.8318], ["La", "4b", 0.3794, 0.2437, 0.7522], ["La", "4b", 0.4451, 0.2453, 0.3267], ["Ni", "2a", 0.1588, 0, 0.0409], ["Ni", "2a", 0.408, 0, 0.5485], ["Ni", "2a", 0.6591, 0, 0.0424], ["Ni", "2a", 0.9095, 0, 0.5417], ["Ni", "4b", 0.0334, 0.252, 0.7974], ["Ni", "4b", 0.2834, 0.2499, 0.296], ["O", "2a", 0.1146, 0, 0.2966], ["O", "2a", 0.1984, 0, 0.7673], ["O", "2a", 0.3523, 0, 0.779], ["O", "2a", 0.4442, 0, 0.294], ["O", "2a", 0.6286, 0, 0.334], ["O", "2a", 0.712, 0, 0.7934], ["O", "2a", 0.8687, 0, 0.8077], ["O", "2a", 0.9516, 0, 0.2799], ["O", "4b", 0.0759, 0.25, 0.5149], ["O", "4b", 0.0977, 0.1259, 0.908], ["O", "4b", 0.1032, 0.3697, 0.9012], ["O", "4b", 0.2224, 0.1262, 0.1606], ["O", "4b", 0.2239, 0.3746, 0.1631], ["O", "4b", 0.2385, 0.2511, 0.5474], ["O", "4b", 0.3316, 0.2465, 0.0298], ["O", "4b", 0.3447, 0.1259, 0.4196], ["O", "4b", 0.3472, 0.3726, 0.4187], ["O", "4b", 0.4705, 0.1311, 0.6513], ["O", "4b", 0.473, 0.3744, 0.6612], ["O", "4b", 0.4922, 0.2715, 0.0519]], "relaxed_in": "r²SCAN+U (U = 2.4 eV on Ni)", "starting_structure": "a calculated one from the Materials Project"}, "values": {"band_gap_eV": 0.0, "gap_of_one_spin_eV": 3.97, "sizes_of_the_largest_moments_within_atomic_spheres_μB": {"Ni": 1.54}}, "ground_state": {"method": "r²SCAN+U", "program": "dft", "energy_above_hull_meV_per_atom": 24, "band_gap_eV": 0.0, "magnetic_order": "ferromagnetic", "kind_of_order_is_decided_in_this_method": false}, "notes_on_the_results": {"notes": ["It is a half-metal in HSE06: the minority spin has a gap of 3.97 eV, with the Fermi level about 1.6 eV above the gap's lower edge.", "In r²SCAN+U it is a half-metal too.", "The remaining notes are on the crystal's structure and ground state.", "The magnetic order is undecided, since the lowest states are too close to rank with confidence.", "The ground state's Fermi level lies about 1.6 eV below a gap of about 0.3 eV, with 3 holes between them for every 55 atoms.", "The crystal comes out as a metal with its U, which suits insulators: a U favours moments, and an order of charges or orbitals that would open a gap can be missed."]}, "run_times": {"this_property": ["HSE06 single point with band energies, 2 runs (55 atoms, 9 k-points, bands at 10 k-points, spin-polarised): 3.9 to 4.8 min each on 32 vCPUs (AMD EPYC).", "PBEsol+U single point, 2 runs (55 atoms, 9 k-points, spin-polarised): 55 to 69 s each on 4 vCPUs (AMD EPYC).", "PBEsol+U search for the lowest filling of the orbitals (55 atoms, 9 k-points, spin-polarised, light settings): 11 min on 16 vCPUs (AMD EPYC).", "Together these used 7.8 vCPU-hours."]}}